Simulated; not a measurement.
{"formula": "Y3ScRu8", "space_group": "R3m", "property": "Mössbauer parameters", "of": {"nucleus": "99Ru"}, "method": {"name": "r²SCAN", "program": "dft", "known_error": "In our tests its isomer shifts missed 11 measured ones by 0.06 mm/s on average, of a range of 1.9."}, "notes": ["The parameters are for atoms at rest. Velocities are for the γ ray of 89.4 keV. The coupling is eQVzz, for the excited level's tabulated quadrupole moment Q of +231 mb (Stone, IAEA, INDC(NDS)-0833, 2021). A site's number counts its element's sites in the structure's order.", "The hyperfine field rests on the calculated magnetic order, leaves out its orbital and dipolar parts, which can be as large, and isn't given as a value. In our tests on two oxides, with parallel spins, it was 0.9 and 2.9 times the measured one.", "The isomer shift is against Ru metal, from the density at the nucleus by a straight line that is fitted to the measured shifts of 11 sites. Four of those are complex ions, which we calculated in salts of our own choice. We haven't compared this nucleus's calculated couplings with measured ones.", "The gradients are those of the magnetic state, whose order, uneven filling of the orbitals or slight distortion can give a site a gradient or an asymmetry that the structure's symmetry forbids."], "caution": "The crystal's structure or ground state is in some doubt; see the notes after the results.", "values": {"sites": {"Ru1": {"isomer_shift_mm_per_s": 0.18, "quadrupole_coupling_mm_per_s": -0.17, "Vzz_1e21_V_per_m2": -2.16, "asymmetry": 0, "Vzz_axis": "along c", "contact_hyperfine_field_T": null}, "Ru2": {"isomer_shift_mm_per_s": 0.14, "quadrupole_coupling_mm_per_s": -0.16, "Vzz_1e21_V_per_m2": -2.07, "asymmetry": 0, "Vzz_axis": "along c", "contact_hyperfine_field_T": null}, "Ru3": {"isomer_shift_mm_per_s": 0.16, "quadrupole_coupling_mm_per_s": -0.15, "Vzz_1e21_V_per_m2": -1.98, "asymmetry": 0.19, "Vzz_axis": "at 32° to its shortest bond (to Ru)", "contact_hyperfine_field_T": null}, "Ru4": {"isomer_shift_mm_per_s": 0.17, "quadrupole_coupling_mm_per_s": -0.14, "Vzz_1e21_V_per_m2": -1.83, "asymmetry": 0.43, "Vzz_axis": "at 35° to its shortest bond (to Ru)", "contact_hyperfine_field_T": null}}, "mean_isomer_shift_mm_per_s": 0.16}, "structure": {"cell": {"a": 5.275, "c": 25.841}, "sites": [["Y", "3a", 0, 0, 0], ["Y", "3a", 0, 0, 0.1258], ["Y", "3a", 0, 0, 0.5014], ["Sc", "3a", 0, 0, 0.6254], ["Ru", "3a", 0, 0, 0.3137], ["Ru", "3a", 0, 0, 0.8139], ["Ru", "9b", 0.1657, 0.8343, 0.8983], ["Ru", "9b", 0.1695, 0.8305, 0.3948]], "relaxed_in": "r²SCAN", "starting_structure": "a calculated one from the Alexandria database"}, "ground_state": {"method": "r²SCAN", "program": "dft", "energy_above_hull_meV_per_atom": 37, "magnetic_order": "ferromagnetic", "kind_of_order_is_decided_in_this_method": false}, "notes_on_the_results": {"notes": ["At Ru1, a coarser mesh of k-points changes the quadrupole coupling by 0.03 mm/s.", "At Ru1 the calculation gives a contact hyperfine field of −4.7 T, counted as positive along the crystal's net spin moment.", "At Ru2, a coarser mesh of k-points changes the quadrupole coupling by 0.02 mm/s.", "At Ru2 the calculation gives a contact hyperfine field of −5.1 T, counted as positive along the crystal's net spin moment.", "At Ru3, a coarser mesh of k-points changes the quadrupole coupling by 0.02 mm/s.", "At Ru3 the calculation gives a contact hyperfine field of −5.6 T, counted as positive along the crystal's net spin moment.", "At Ru4, a coarser mesh of k-points changes the quadrupole coupling by 0.02 mm/s.", "At Ru4 the calculation gives a contact hyperfine field of −3.7 T, counted as positive along the crystal's net spin moment.", "By Löwdin's projections, Ru1's d orbitals hold 7.31 electrons, and dxy + dx²−y² − (dxz + dyz)/2 − dz² is +0.22, with z along the axis of Vzz; Ru2's d orbitals hold 7.32 electrons, and dxy + dx²−y² − (dxz + dyz)/2 − dz² is +0.27, with z along the axis of Vzz; Ru3's d orbitals hold 7.31 electrons, and dxy + dx²−y² − (dxz + dyz)/2 − dz² is +0.25, with z along the axis of Vzz. These counts move charge from anions to cations, so they compare only between sites with like neighbours, and to about 0.03 electron. A positive imbalance makes Vzz more positive, but uneven p orbitals, which aren't counted, often outweigh it.", "The remaining notes are on the crystal's structure and ground state.", "The magnetic order is undecided, since the lowest states are too close to rank with confidence. DFT often gives a metal weak moments that the real one lacks, so this one's may not be real."]}, "run_times": {"this_property": ["r²SCAN single point with electric field gradients, 2 runs (12 atoms, spin-polarised): 48 s (500 k-points) and 1.7 min (864 k-points) on 16 vCPUs (AMD EPYC).", "r²SCAN single point (12 atoms, 500 k-points, spin-polarised): 64 s on 16 vCPUs (AMD EPYC).", "Together these used 57 vCPU-minutes."]}}